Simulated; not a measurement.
{"step": "MoNF3* → MoNF2* + F*", "face": "β-Mo₂N(001)", "about": "Part of a network of reactions for the thermal atomic layer deposition of Mo2N on itself. The slab was cut from the crystal at rev-vdW-DF2's lattice (a = 4.244, c = 7.987 Å), and is 10.3 Å thick, with its lowest 67% of atoms held and Mo and N outermost. In rev-vdW-DF2 it had the lowest surface energy of 12 endings with the film's own formula, of 8 low-index faces that aren't polar, each in its smallest cell. In rev-vdW-DF2's tests of this slab with Cl, CO and an adatom, a finer k-mesh than the energies' moved an energy of adsorption by up to 0.03 eV (1.3%), a wider cell (where the site was the same) by 0.01 eV (0.4%), and more held layers by 0.01 eV (0.6%), where the percentages are of those energies' mean size. In rev-vdW-DF2 3.5% of the bulk crystal's phonon modes are imaginary, down to 125i cm⁻¹, so it may distort, though this slab didn't. By that functional's static energies this ending would take up more N wherever the film is stable, so a lone fragment here binds to a face that would probably be partly covered. Vibrations are taken on a rigid slab, so by the reduced mass the stretch of a bond to one of its N, other than H's, can be a quarter or more too low. The film is taken to be this form of the crystal, though it may grow in another, or be amorphous.", "method": "Plane-wave PAW DFT in our DFT code. rev-vdW-DF2 made the structures and vibrations, from starts that learned potentials proposed, and r²SCAN+rVV10, optB88-vdW and RPBE are single points on those structures. optB88-vdW is close kin to rev-vdW-DF2, so their agreement shows little, and RPBE has no dispersion, so it binds large fragments too weakly. A star marks what is adsorbed. Each fragment is alone in its cell on a clean face, where a film that grows is crowded and rough. Energies are electronic, with no zero-point energy unless they say so. The slab is Mo72N36, with its lowest 72 atoms held, in a cell of 1.08 nm² by 27.5 Å, with a dipole correction. Its k-mesh is 2×2 shifted for structures and 3×3 shifted for energies, which are extrapolated from a Gaussian smearing of 0.2 eV. Each energy had a search for lower electronic states. rev-vdW-DF2's also tested for a magnet, and the other methods have spin only where it found one. Wavenumbers are with the slab held still, so by the reduced mass the stretch of a bond to one of its atoms is too low, by up to about half where that atom is much the lighter. Reactants and products are each at their lowest found, and apart, from runs that aren't among those timed here. Atoms count as bonded within 1.22 times the sum of their covalent radii plus 0.1 Å, and hollows of different stacking aren't told apart.", "search": "The learned potential PET-MAD began 18 scans and 40 guesses with the bonds half made, and refined the lowest, which it also tried at 24 other places. Another learned potential climbed from 32 copies of the lowest tops. DFT tried 1 of the lowest paths, and a lower one may exist. Moves between sites and conformers are taken to be faster than the step. One calculator jumped between all these structures, which is the likely cause of any warning on its trajectory's energy.", "known_errors": ["Against 15 barriers of small molecules on Ru, Rh, Ir and NiAl, derived from measurements (three are those of functionals that match molecular beams, one of them RPBE), the mean absolute error was 0.41 eV (46% of the mean size) in rev-vdW-DF2, 0.50 (55%) in r²SCAN+rVV10, 0.35 (39%) in optB88-vdW and 0.16 (18%) in RPBE. On average rev-vdW-DF2 put the 7 from the gas 0.56 eV (77%) too low, the 5 splittings on the surface 0.29 eV (31%) too low and the 3 recombinations 0.28 eV (22%) too high. In rev-vdW-DF2, 29 differences between them of over 0.2 eV (0.87 on average) were 58% off, and 86% had the right sign. So rev-vdW-DF2 missed our pass mark (0.2 eV and 25%, with differences under 50% off and 85% right in sign). RPBE met it. Trends between faces are barely tested. No measured case had a halogen, a precursor or a large ligand, or was on Mo or a silicide.", "In all 26 whole reactions that were checked against tabulated enthalpies (of metal halides, carbonyls and RuO₄), all four methods put the way from the gaseous precursor to the film too far uphill, by a mean 1.6 to 1.9 eV a molecule (47% to 57% of the mean size). Their spread doesn't show this error, and how it's shared among the steps is unknown.", "A random 162 steps were searched again on PET-MAD alone, about three times as hard and from another seed. In rev-vdW-DF2 its top was over 0.1 eV lower (about 14% of a typical barrier) in 24, and that much higher in 11. Only 10 of the lower ones were converged saddles that lead to the products, and those were at most 0.5 eV lower.", "As a test of the program alone, VASP made r²SCAN+rVV10 single points on the same structures for 1099 steps of smaller fragments without spin. Its barriers differed from our DFT code's by a mean 0.004 eV (0.6% of their mean size), and by at most 0.03."], "outcome": "The top is a saddle that was converged on DFT's forces, with a negative curvature along its mode. DFT relaxations from its two sides gave the structures before and after it. Those could stop at 0.05 eV/Å, so either may be a shelf and no true minimum.", "top_above_the_reactants_eV": {"rev-vdW-DF2": 0.8, "r²SCAN+rVV10": 0.87, "optB88-vdW": 0.78, "RPBE": 0.73, "range": "0.14 eV, 18% of their mean size (0.09 eV without RPBE)"}, "reaction_energy_eV": {"rev-vdW-DF2": 0.5, "r²SCAN+rVV10": 0.6, "optB88-vdW": 0.49, "RPBE": 0.38, "range": "0.22 eV, 45% of their mean size (0.11 eV without RPBE)", "signs": "agree"}, "rates": {"about": "By transition-state theory, at kT/h over the highest in free energy of the top and the two sides, with no tunnelling, diffusion or count of equivalent paths. Where two fragments meet, a constant is per site, and is to be multiplied by both coverages. The adsorbate's atoms vibrate harmonically on a rigid slab, with imaginary modes and those under 50 cm⁻¹ raised to that, which understates the entropy of what is loosely bound.", "°C": [200, 300, 400], "forward": {"rev-vdW-DF2_zero_point_change_to_the_top_eV": -0.02, "rev-vdW-DF2_prefactor_over_the_top_at_300_°C_per_s": "9.3e+12", "log10_rate_constant_per_s": {"rev-vdW-DF2": [4.7, 6.1, 7.2], "r²SCAN+rVV10": [3.9, 5.5, 6.6], "optB88-vdW": [4.9, 6.3, 7.3], "RPBE": [5.3, 6.7, 7.7], "range": [1.4, 1.2, 1.1], "range_without_RPBE": [1.0, 0.8, 0.7]}}, "backward": {"rev-vdW-DF2_zero_point_change_to_the_top_eV": -0.01, "rev-vdW-DF2_prefactor_over_the_top_at_300_°C_per_s": "2.8e+12", "log10_rate_constant_per_s": {"rev-vdW-DF2": [9.4, 9.9, 10.3], "r²SCAN+rVV10": [9.6, 10.1, 10.5], "optB88-vdW": [9.5, 10.0, 10.4], "RPBE": [8.8, 9.4, 9.9], "range": [0.8, 0.7, 0.6], "range_without_RPBE": [0.2, 0.2, 0.2]}}}, "in_rev-vdW-DF2": {"apart": {"MoNF3*": "Mo to 4 Mo; F to 1 Mo (×3); N to 1 Mo", "MoNF2*": "Mo to 4 Mo; F to 1 Mo (×2); N to 1 Mo", "F*": "F to 1 Mo"}, "along_the_path": {"before": {"eV_against_the_top_on_the_structures_mesh": -0.81, "parting_Mo1–F4_Å": 2.19, "bonded": "Mo to 4 Mo; F to 1 Mo (×3); N to 1 Mo"}, "top": {"eV_against_the_top_on_the_structures_mesh": 0.0, "parting_Mo1–F4_Å": 3.48, "bonded": "Mo to 4 Mo; F to 1 Mo (×2); F to 2 Mo; N to 1 Mo"}, "after": {"eV_against_the_top_on_the_structures_mesh": -0.04, "parting_Mo1–F4_Å": 3.86, "bonded": "Mo to 4 Mo; F to 1 Mo (×2); F to 2 Mo; N to 1 Mo"}}, "at_the_top": {"bonds_to_the_slab_Å": {"Mo1–Mo(s)": [2.74, 2.79, 2.8, 3.11], "F2–Mo(s)": [2.13], "F3–Mo(s)": [2.13], "F4–Mo(s)": [2.09, 2.49], "N5–Mo(s)": [2.04]}, "own_bonds_Å": {"Mo1–F2": 2.03, "Mo1–F3": 2.03, "Mo1–N5": 1.72}, "bader_charge_e": -1.7, "bader_charges_e": {"Mo1": 1.32, "F2": -0.69, "F3": -0.69, "F4": -0.72, "N5": -0.92}, "work_function_eV": {"clean": 4.15, "with_it": 4.47}, "d_band_centre_of_the_bonded_atoms_when_clean_eV": -0.31, "largest_move_of_a_slab_atom_Å": 0.22, "wavenumbers_cm-1": "114i 107 115 162 173 193 198 302 317 335 382 458 474 494 879", "structure_Å": "Mo1 0.00 0.00 1.72; F2 1.63 -1.19 1.91; F3 -1.14 1.67 1.94; F4 2.78 2.07 1.43; N5 -1.25 -1.18 1.78; Mo(s) 1.70 1.65 -0.30; Mo(s) -1.38 -1.32 -0.25; Mo(s) 1.53 -1.30 -0.22; Mo(s) -1.22 1.64 -0.20; Mo(s) 4.59 1.73 -0.25"}}, "run_times": ["a search for a fragment's poses with the learned potential PET-MAD (113 atoms): 1,070 s on 16 vCPUs (AMD EPYC).", "a search for a step's saddles with the learned potential PET-MAD (113 atoms): 595 s on 16 vCPUs (AMD EPYC).", "rev-vdW-DF2 search for a saddle and its ends in our DFT code, with the learned potential PET-MAD choosing the steps (113 atoms): 921 s on 16 vCPUs (Intel Xeon).", "rev-vdW-DF2 relaxation of a slab in our DFT code (108 atoms): 56 s on 16 vCPUs (AMD EPYC).", "rev-vdW-DF2 single point on a slab in our DFT code, with a search for lower electronic states, 3 runs (108 to 113 atoms): 31 to 1,487 s each on 16 vCPUs (AMD EPYC, Intel Xeon).", "r²SCAN+rVV10 single point on a slab in our DFT code, with a search for lower electronic states, 2 runs (108 to 113 atoms): 227 to 275 s each on 16 vCPUs (AMD EPYC, Intel Xeon).", "optB88-vdW single point on a slab in our DFT code, with a search for lower electronic states, 2 runs (108 to 113 atoms): 67 to 95 s each on 16 vCPUs (AMD EPYC, Intel Xeon).", "RPBE single point on a slab in our DFT code, with a search for lower electronic states, 2 runs (108 to 113 atoms): 122 to 163 s each on 16 vCPUs (Intel Xeon).", "searches for saddles and their ends with a learned potential, and not DFT (113 atoms): 10 s on one shared H100.", "rev-vdW-DF2 force constants of an adsorbate by finite differences in our DFT code (113 atoms): 707 s on 16 vCPUs (Intel Xeon)."]}